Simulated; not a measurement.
{"material": "HfSe₃ on CdI₂", "family": "stacked monolayers of unlike semiconductors", "design": {"first": "CdI2", "second": "HfSe3"}, "what": "The band offsets of one monolayer on another. The barrier for an electron is the second sheet's conduction edge less the first's, and for a hole the first's valence edge less the second's. Where a sheet's two faces are of different elements, the one named last faces the other sheet. A polar sheet's free structure may be given either way up. No sheet's stability was tested. Structures are Cartesian, in Å.", "method": "Each free sheet is relaxed in r²SCAN+rVV10 within its structure type, after a rough relaxation in PBEsol. Its band edges against the vacuum are HSE06's, with r²SCAN's shift by spin–orbit coupling. A slightly strained common cell, relaxed in r²SCAN+rVV10, adds the dipole that joining makes. It stands for a twisted or incommensurate stack, on which the spacing and binding depend. The sheets' mixing of states and screening of each other are left out, as are excitons, and an alloy is one ordered cell. All is in VASP, without spin polarisation.", "check_against_measurements": {"summary": "No barrier for electrons was scored against a measurement in this family. Five between dichalcogenides of Mo, W or Pt were missed by 0.07 eV on average (Baranowski 2017, Li 2021, Catanzaro 2023, Zhao 2024, Zhang 2025). The one that was found for another sheet, from MoS₂ into BN, is converted from two measurements for holes that disagree (Xing 2020, Huberich 2026), and the calculation is 1.3 eV under their mean. The barrier for holes failed its check, mostly through doubtful measurements that it missed by up to 2.8 eV, as from WSe₂ into SnS₂ (Zribi 2019). It was 0.4 to 0.5 eV too small into BN from three dichalcogenides (Ulstrup 2019, Sushko 2020, Magorrian 2022), and 0.4 too large from MoSe₂ into PbI₂ (Xiao 2020). From WS₂ into GaS it is 0.97 eV, against 0.58 for stoichiometric GaS and 0.92 for a sulphur-poor film (Lu 2021). The least change below is a guess from those misses. No binding energy was checked.", "properties": {"barrier for electrons": {"bar": "unchecked", "least_change_taken_as_resolved": "0.6 eV"}}, "failed": {"barrier for holes": "an error in a change of 1.12 eV, against a bar of 0.35 and 1.07 for predicting no change, mostly through three doubtful measurements among nine"}}, "first": {"name": "CdI2", "formula": "CdI2", "structure_type": "octahedra, like CdI₂", "edges_against_the_facing_vacuum_eV": {"r2SCAN": {"valence": -6.634, "conduction": -3.728}, "HSE06": {"valence": -6.962, "conduction": -3.538}, "HSE06_with_spin_orbit_shift": {"valence": -6.631, "conduction": -3.515}}, "edges_in_this_cell's_zone": ["Γ", "M"], "gap_eV": 3.116, "least_direct_gap_eV": 3.469, "vacuum_rise_from_far_to_facing_side_eV": 0.0, "before_relaxing": {"symbols": ["I", "Cd", "I"], "cell": [[4.0469, 0.0, 0.0], [-2.02345, 3.504718, 0.0], [0.0, 0.0, 17.193598]], "positions": [[0.0, 2.336479, 7.0], [0.0, 0.0, 8.596799], [2.02345, 1.168239, 10.193598]]}, "relaxed": {"symbols": ["I", "Cd", "I"], "cell": [[4.252142, 0.0, 0.0], [-2.126071, 3.682463, 0.0], [0.0, 0.0, 17.452875]], "positions": [[-0.0, 2.454975, 7.0], [-0.0, 0.0, 8.726437], [2.126071, 1.227488, 10.452875]]}}, "second": {"name": "HfSe3", "formula": "HfSe3", "structure_type": "chains of trigonal prisms, like ZrSe₃", "edges_against_the_facing_vacuum_eV": {"r2SCAN": {"valence": -5.581, "conduction": -4.835}, "HSE06": {"valence": -5.812, "conduction": -4.623}, "HSE06_with_spin_orbit_shift": {"valence": -5.667, "conduction": -4.614}}, "edges_in_this_cell's_zone": ["Γ", "0.60 Å⁻¹ from Γ"], "gap_eV": 1.053, "least_direct_gap_eV": 1.245, "vacuum_rise_from_far_to_facing_side_eV": 0.0, "before_relaxing": {"symbols": ["Se", "Hf", "Se", "Se", "Hf", "Se", "Se", "Se"], "cell": [[3.7495, 0.0, 0.0], [0.0, 5.448172, 0.0], [0.0, 0.0, 20.192354]], "positions": [[2.812125, 4.730988, 7.0], [0.937375, 3.537263, 8.615598], [2.812125, 2.343537, 7.0], [2.812125, 3.537263, 10.597301], [2.812125, 0.813177, 11.576756], [0.937375, 0.813177, 9.595053], [0.937375, 5.067623, 13.192354], [0.937375, 2.006902, 13.192354]]}, "relaxed": {"symbols": ["Se", "Hf", "Se", "Se", "Hf", "Se", "Se", "Se"], "cell": [[3.722391, 0.0, 0.0], [0.0, 5.417273, 0.0], [0.0, 0.0, 20.156427]], "positions": [[2.791793, 4.696473, 7.0], [0.930598, 3.517202, 8.612925], [2.791793, 2.337931, 7.0], [2.791793, 3.517202, 10.576239], [2.791793, 0.808565, 11.543501], [0.930598, 0.808565, 9.580187], [0.930598, 5.046568, 13.156427], [0.930598, 1.987836, 13.156427]]}}, "alignment": "type I, with both carriers lowest in HfSe₃", "barriers_from_first_into_second_eV": {"electron": -1.089, "hole": -0.974}, "stack": {"principal_strains": [[0.0008, -0.0177], [0.0187, -0.0008]], "spacing_A": 3.693, "rigid_binding_meV_per_A2": 12.39, "rise_of_second_sheet_by_the_dipole_eV": 0.01, "before_relaxing": {"symbols": ["I", "Cd", "I", "I", "Cd", "I", "I", "Cd", "I", "I", "Cd", "I", "I", "Cd", "I", "I", "Cd", "I", "I", "Cd", "I", "I", "Cd", "I", "I", "Cd", "I", "I", "Cd", "I", "I", "Cd", "I", "I", "Cd", "I", "Se", "Hf", "Se", "Se", "Hf", "Se", "Se", "Se", "Se", "Hf", "Se", "Se", "Hf", "Se", "Se", "Se", "Se", "Hf", "Se", "Se", "Hf", "Se", "Se", "Se", "Se", "Hf", "Se", "Se", "Hf", "Se", "Se", "Se", "Se", "Hf", "Se", "Se", "Hf", "Se", "Se", "Se", "Se", "Hf", "Se", "Se", "Hf", "Se", "Se", "Se", "Se", "Hf", "Se", "Se", "Hf", "Se", "Se", "Se", "Se", "Hf", "Se", "Se", "Hf", "Se", "Se", "Se", "Se", "Hf", "Se", "Se", "Hf", "Se", "Se", "Se"], "cell": [[11.208718, 0.0, 0.0], [3.467391, 16.480649, 0.0], [0.0, 0.0, 27.083302]], "positions": [[11.414751, 12.818283, 7.0], [10.65092, 15.107262, 8.726437], [9.020242, 13.276078, 10.452875], [7.389563, 11.444896, 7.0], [6.625732, 13.733874, 8.726437], [4.995053, 11.902691, 10.452875], [10.547904, 8.698121, 7.0], [9.784073, 10.9871, 8.726437], [8.153394, 9.155916, 10.452875], [3.364374, 10.071508, 7.0], [2.600543, 12.360487, 8.726437], [12.178583, 10.529303, 10.452875], [6.522715, 7.324733, 7.0], [5.758884, 9.613712, 8.726437], [4.128205, 7.782529, 10.452875], [9.681056, 4.577958, 7.0], [8.917225, 6.866937, 8.726437], [7.286546, 5.035754, 10.452875], [2.497526, 5.951346, 7.0], [1.733695, 8.240325, 8.726437], [11.311735, 6.409141, 10.452875], [5.655867, 3.204571, 7.0], [4.892036, 5.49355, 8.726437], [3.261358, 3.662366, 10.452875], [8.814208, 0.457796, 7.0], [8.050377, 2.746775, 8.726437], [6.419699, 0.915591, 10.452875], [1.630679, 1.831184, 7.0], [0.866848, 4.120162, 8.726437], [10.444887, 2.288979, 10.452875], [8.25641, 15.565058, 7.0], [4.025189, 1.373387, 8.726437], [5.861901, 16.022853, 10.452875], [4.231222, 14.191671, 7.0], [0.0, 0.0, 8.726437], [13.04543, 14.649466, 10.452875], [8.614999, 6.394499, 20.083302], [10.46361, 7.590374, 18.470377], [8.575982, 8.78625, 20.083302], [8.59549, 7.590374, 16.507063], [8.550682, 10.33715, 15.539801], [10.418801, 10.33715, 17.503115], [10.488909, 6.039474, 13.926875], [10.43831, 9.141274, 13.926875], [8.704615, 0.900949, 20.083302], [10.553226, 2.096825, 18.470377], [8.665598, 3.2927, 20.083302], [8.685107, 2.096825, 16.507063], [8.640299, 4.8436, 15.539801], [10.508418, 4.8436, 17.503115], [10.578526, 0.545925, 13.926875], [10.527926, 3.647724, 13.926875], [4.878759, 6.394499, 20.083302], [6.72737, 7.590374, 18.470377], [4.839743, 8.78625, 20.083302], [4.859251, 7.590374, 16.507063], [4.814443, 10.33715, 15.539801], [6.682562, 10.33715, 17.503115], [6.75267, 6.039474, 13.926875], [6.70207, 9.141274, 13.926875], [4.968376, 0.900949, 20.083302], [6.816986, 2.096825, 18.470377], [4.929359, 3.2927, 20.083302], [4.948867, 2.096825, 16.507063], [4.904059, 4.8436, 15.539801], [6.772178, 4.8436, 17.503115], [6.842286, 0.545925, 13.926875], [6.791687, 3.647724, 13.926875], [8.525382, 11.888049, 20.083302], [10.373993, 13.083924, 18.470377], [8.486366, 14.2798, 20.083302], [8.505874, 13.083924, 16.507063], [8.461066, 15.8307, 15.539801], [10.329185, 15.8307, 17.503115], [10.399293, 11.533024, 13.926875], [10.348693, 14.634824, 13.926875], [12.351238, 6.394499, 20.083302], [2.991131, 7.590374, 18.470377], [12.312222, 8.78625, 20.083302], [12.33173, 7.590374, 16.507063], [12.286922, 10.33715, 15.539801], [2.946323, 10.33715, 17.503115], [3.016431, 6.039474, 13.926875], [2.965831, 9.141274, 13.926875], [1.232136, 0.900949, 20.083302], [3.080747, 2.096825, 18.470377], [1.193119, 3.2927, 20.083302], [1.212628, 2.096825, 16.507063], [12.376538, 4.8436, 15.539801], [3.035939, 4.8436, 17.503115], [3.106047, 0.545925, 13.926875], [3.055447, 3.647724, 13.926875], [4.789143, 11.888049, 20.083302], [6.637754, 13.083924, 18.470377], [4.750126, 14.2798, 20.083302], [4.769635, 13.083924, 16.507063], [4.724826, 15.8307, 15.539801], [6.592946, 15.8307, 17.503115], [6.663054, 11.533024, 13.926875], [6.612454, 14.634824, 13.926875], [12.261622, 11.888049, 20.083302], [14.110233, 13.083924, 18.470377], [12.222605, 14.2798, 20.083302], [12.242114, 13.083924, 16.507063], [12.197305, 15.8307, 15.539801], [14.065425, 15.8307, 17.503115], [2.926814, 11.533024, 13.926875], [14.084933, 14.634824, 13.926875]]}, "relaxed": {"symbols": ["I", "Cd", "I", "I", "Cd", "I", "I", "Cd", "I", "I", "Cd", "I", "I", "Cd", "I", "I", "Cd", "I", "I", "Cd", "I", "I", "Cd", "I", "I", "Cd", "I", "I", "Cd", "I", "I", "Cd", "I", "I", "Cd", "I", "Se", "Hf", "Se", "Se", "Hf", "Se", "Se", "Se", "Se", "Hf", "Se", "Se", "Hf", "Se", "Se", "Se", "Se", "Hf", "Se", "Se", "Hf", "Se", "Se", "Se", "Se", "Hf", "Se", "Se", "Hf", "Se", "Se", "Se", "Se", "Hf", "Se", "Se", "Hf", "Se", "Se", "Se", "Se", "Hf", "Se", "Se", "Hf", "Se", "Se", "Se", "Se", "Hf", "Se", "Se", "Hf", "Se", "Se", "Se", "Se", "Hf", "Se", "Se", "Hf", "Se", "Se", "Se", "Se", "Hf", "Se", "Se", "Hf", "Se", "Se", "Se"], "cell": [[11.208718, 0.0, 0.0], [3.467391, 16.480649, 0.0], [0.0, 0.0, 27.313939]], "positions": [[11.413139, 12.813827, 7.0091], [10.649029, 15.104578, 8.750547], [9.010206, 13.275695, 10.508503], [7.387142, 11.442182, 7.009857], [6.62651, 13.732043, 8.751566], [4.988347, 11.905929, 10.507978], [10.546712, 8.69811, 7.00754], [9.784378, 10.988259, 8.753716], [8.163618, 9.159739, 10.503364], [3.363549, 10.069153, 7.009575], [13.810157, 12.358125, 8.755209], [12.182025, 10.528714, 10.508594], [6.522588, 7.325753, 7.005842], [5.758539, 9.613097, 8.756377], [4.142614, 7.781576, 10.504333], [9.682648, 4.578625, 7.001879], [8.917827, 6.869065, 8.748282], [7.302979, 5.034214, 10.47671], [2.497746, 5.953084, 7.002766], [12.944098, 8.241463, 8.750533], [11.32842, 6.414478, 10.487425], [5.656214, 3.205796, 7.0], [4.891353, 5.496524, 8.743734], [3.268377, 3.665134, 10.47193], [8.813057, 0.456207, 7.003059], [8.05095, 2.746872, 8.74121], [6.408044, 0.921972, 10.478417], [1.630567, 1.830572, 7.001702], [0.862813, 4.120916, 8.743582], [10.44487, 2.286299, 10.483654], [8.25588, 15.560989, 7.00535], [4.023947, 1.371996, 8.740706], [5.847283, 16.020893, 10.482695], [4.228431, 14.187823, 7.007423], [-0.001891, 0.000357, 8.745286], [13.027245, 14.652903, 10.492657], [8.607951, 6.41187, 20.312417], [10.463929, 7.59094, 18.70288], [8.585438, 8.771731, 20.311816], [8.595307, 7.591239, 16.746036], [8.551033, 10.334413, 15.787392], [10.420689, 10.336733, 17.746348], [10.481325, 6.029255, 14.209272], [10.429141, 9.157074, 14.167253], [8.694243, 0.915728, 20.311342], [10.552887, 2.09663, 18.704395], [8.675331, 3.275302, 20.313939], [8.685499, 2.095731, 16.746275], [8.635301, 4.83959, 15.797881], [10.505098, 4.841173, 17.754394], [10.588564, 0.523006, 14.171007], [10.522696, 3.669494, 14.184345], [4.871865, 6.411946, 20.313152], [6.727223, 7.591102, 18.70297], [4.849407, 8.77186, 20.311857], [4.858357, 7.591526, 16.745087], [4.813641, 10.340978, 15.78849], [6.684563, 10.337443, 17.747268], [6.757007, 6.026248, 14.192373], [6.679505, 9.155779, 14.183775], [4.958282, 0.915809, 20.311203], [6.817006, 2.096762, 18.703696], [4.939063, 3.275361, 20.313265], [4.94862, 2.09591, 16.748028], [4.901808, 4.847729, 15.796859], [6.769162, 4.841923, 17.753825], [6.860124, 0.53703, 14.224187], [6.77856, 3.665908, 14.176696], [8.51384, 11.904148, 20.313761], [10.373607, 13.083879, 18.703523], [8.496428, 14.263746, 20.312338], [8.505748, 13.082931, 16.744375], [8.46402, 15.824353, 15.796377], [10.331648, 15.82762, 17.752935], [10.409079, 11.516775, 14.174125], [10.34688, 14.657614, 14.166372], [12.343846, 6.411978, 20.312788], [2.991467, 7.590638, 18.703631], [12.321591, 8.771827, 20.311973], [12.332663, 7.592008, 16.744857], [12.286383, 10.338036, 15.786472], [2.947825, 10.337287, 17.746708], [3.020037, 6.013548, 14.159695], [2.95083, 9.158493, 14.177359], [1.222328, 0.915815, 20.311813], [3.080257, 2.09664, 18.703456], [1.203237, 3.275321, 20.313334], [1.210583, 2.095851, 16.74689], [1.164459, 4.850165, 15.800113], [3.03409, 4.847061, 17.754519], [3.125151, 0.532278, 14.188352], [3.039674, 3.653815, 14.230394], [4.777598, 11.90429, 20.313711], [6.637854, 13.083495, 18.703339], [4.760165, 14.263866, 20.311671], [4.769837, 13.083658, 16.745303], [4.729824, 15.83365, 15.79432], [6.595292, 15.83034, 17.752129], [6.683317, 11.516169, 14.176953], [6.605507, 14.652178, 14.178066], [12.250355, 11.904249, 20.313625], [2.901435, 13.083497, 18.702895], [12.232931, 14.26374, 20.311822], [12.240887, 13.08276, 16.744938], [12.202246, 15.825391, 15.797422], [14.068692, 15.832915, 17.752107], [2.934786, 11.518166, 14.171325], [14.090834, 14.643899, 14.205104]]}}, "run_times": ["r²SCAN+rVV10 relaxation of a free sheet in VASP, on 8×8 k-points (3 atoms): 350 s on 16 vCPUs (AMD EPYC).", "r²SCAN and HSE06 bands of a free sheet in VASP, on 12×12 k-points (3 atoms): 135 s on 16 vCPUs (AMD EPYC).", "r²SCAN bands of a free sheet with spin–orbit coupling in VASP, on 24×24 k-points (3 atoms): 272 s on 16 vCPUs (AMD EPYC).", "r²SCAN+rVV10 relaxation of a free sheet in VASP, on 9×6 k-points (8 atoms): 1,278 s on 16 vCPUs (Intel Xeon).", "r²SCAN and HSE06 bands of a free sheet in VASP, on 12×10 k-points (8 atoms): 581 s on 60 vCPUs (AMD EPYC).", "r²SCAN bands of a free sheet with spin–orbit coupling in VASP, on 12×10 k-points (8 atoms): 486 s on 60 vCPUs (Intel Xeon).", "r²SCAN+rVV10 search for the stack's spacing in VASP, on 2×2 k-points (108 atoms): 3,997 s on 60 vCPUs (AMD EPYC).", "r²SCAN+rVV10 relaxation of the stack in VASP, on 2×2 k-points (108 atoms): 5,364 s on 60 vCPUs (AMD EPYC).", "r²SCAN+rVV10 energy and dipole of the stack in VASP, on 2×2 k-points (108 atoms): 2,857 s on 60 vCPUs (AMD EPYC).", "r²SCAN+rVV10 energy and dipole of the stack's lower sheet in VASP, on 2×2 k-points (36 atoms): 359 s on 60 vCPUs (Intel Xeon).", "r²SCAN+rVV10 energy and dipole of the stack's upper sheet in VASP, on 2×2 k-points (72 atoms): 1,447 s on 60 vCPUs (AMD EPYC)."]}